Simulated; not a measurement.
{"formula": "Fe4Ni3Pt", "space_group": "Pmma", "property": "band gap", "method": {"name": "HSE06, without phonons or spin–orbit coupling", "program": "dft", "known_error": "In our tests HSE06 closed several narrow gaps, of up to 0.3 eV, and an optical one of 0.75 eV. A zero can also be false where the real crystal has a lower symmetry."}, "notes": ["The remaining notes are on the crystal's structure and ground state.", "r²SCAN puts the magnetic metals Cr, Fe and Co too low in energy beside many of their compounds, so one that has been made can seem unstable, most of all where that element is among its competing phases.", "r²SCAN can give a metal moments that are too large, or that the real one lacks, and can choose the wrong order."], "values": {"band_gap_eV": 0.0}, "structure": {"cell": {"a": 8.378, "b": 5.139, "c": 4.429}, "sites": [["Fe", "4g", 0, 0.2402, 0], ["Fe", "4k", 0.25, 0.2406, 0.3361], ["Ni", "2c", 0, 0, 0.5], ["Ni", "2e", 0.25, 0, 0.835], ["Ni", "2f", 0.25, 0.5, 0.8499], ["Pt", "2d", 0, 0.5, 0.5]], "relaxed_in": "r²SCAN", "starting_structure": "a calculated one from the Alexandria database"}, "ground_state": {"method": "r²SCAN", "program": "dft", "energy_above_hull_meV_per_atom": 40, "band_gap_eV": 0.0, "band_gap_with_spin_orbit_eV": 0.0, "magnetic_order": "ferromagnetic"}, "notes_on_the_results": {"notes": ["Neither spin has a gap at the Fermi level in HSE06.", "HSE06's result is from a start with a U on the d or f orbitals (but none in the result), which ends 4 meV per atom below the usual start, with no atom moved."]}, "run_times": {"this_property": ["HSE06 single point with band energies, 2 runs (16 atoms, 72 k-points, bands at 11 k-points, spin-polarised): 2.5 to 2.6 min each on 16 vCPUs (AMD EPYC).", "HSE06 single point (16 atoms, 72 k-points, spin-polarised): 97 s on 16 vCPUs (AMD EPYC).", "Together these used 1.8 vCPU-hours."]}}